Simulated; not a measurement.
{"material": "amorphous H₅₀B₂₀N₁₈C₁₂ at 2.376 g/cm³", "nominal_atomic_percent": {"B": 20.0, "C": 12.0, "H": 50.0, "N": 18.0}, "how_its_cells_were_made": "Learned potentials (NEPs) cooled 6 melts of about 155 atoms (starting temperature 4000 K) at 35 to 560 K/ps, at the stated density. Of several coolings of each, the amorphous one of lowest energy was annealed by the learned potential PET-MAD. The amorphous ones were 6 from NEP89. VASP, in r²SCAN+rVV10 without spin, then relaxed each glass's atoms at 0 K. Springs hindered gas molecules from forming while it was hot. The density is an input. So fast a quench leaves far more dangling bonds than a real film has, and the composition may really crystallise or unmix.", "remarks": ["Some of these results are doubtful; see the notes after them."], "cell": "Number 2 of 6. One cell's values scatter about the glass's.", "atoms_in_the_cell": {"B": 31, "C": 19, "H": 77, "N": 28}, "structure": {"method": "A learned potential's quench, last relaxed in r²SCAN+rVV10 by our DFT code.", "cubic_cell_side_angstrom": 8.971, "positions_angstrom": {"B": [[0.8, 6.6, 7.22], [6.05, 2.94, 7.25], [0.38, 0.07, 7.11], [1.39, 7.76, 5.06], [1.76, 0.04, 3.01], [5.61, 6.45, 8.52], [3.03, 3.34, 8.91], [0.58, 6.71, 0.76], [2.44, 6.93, 2.8], [6.78, 4.17, 2.08], [5.74, 7.99, 3.5], [2.74, 5.81, 6.02], [7.15, 6.96, 1.62], [4.69, 6.43, 1.89], [1.05, 1.33, 0.98], [1.33, 4.14, 7.27], [4.59, 0.51, 3.73], [4.52, 8.9, 8.26], [7.95, 7.65, 5.8], [8.63, 2.5, 7.45], [7.91, 4.85, 7.95], [3.64, 3.94, 7.42], [2.98, 8.19, 0.75], [3.25, 1.56, 3.53], [7.75, 7.34, 8.22], [3.16, 5.02, 3.95], [4.3, 7.01, 4.55], [7.55, 1.31, 5.74], [8.21, 8.38, 3.84], [1.5, 1.78, 5.49], [5.94, 1.62, 1.91]], "C": [[5.57, 4.11, 1.13], [2.66, 7.22, 8.58], [3.57, 0.69, 7.33], [6.78, 5.01, 4.92], [7.91, 4.18, 4.48], [5.79, 0.76, 8.43], [6.14, 2.06, 5.95], [3.69, 2.49, 1.06], [1.63, 4.66, 3.89], [7.95, 3.19, 1.8], [5.85, 2.22, 8.64], [3.3, 2.82, 2.52], [4.91, 8.39, 4.84], [4.43, 4.89, 1.73], [8.44, 0.98, 0.99], [7.52, 1.77, 1.9], [3.99, 4.11, 2.98], [1.29, 4.95, 2.44], [5.19, 2.64, 0.96]], "H": [[6.68, 5.05, 5.98], [2.16, 0.08, 6.26], [4.09, 1.6, 7.11], [6.88, 2.38, 8.95], [6.89, 6.04, 4.66], [8.88, 5.2, 6.16], [5.28, 1.45, 5.78], [1.23, 2.17, 1.79], [2.98, 3.13, 5.0], [6.54, 8.74, 4.96], [7.01, 8.95, 2.27], [1.36, 3.64, 4.07], [3.41, 6.44, 8.59], [8.23, 4.72, 0.1], [2.59, 0.92, 7.73], [5.19, 8.76, 5.79], [8.12, 1.26, 0.03], [6.11, 0.58, 7.4], [8.93, 2.61, 8.55], [8.72, 4.21, 5.18], [1.08, 5.27, 4.58], [3.53, 0.13, 6.4], [8.32, 5.41, 1.99], [2.72, 7.7, 7.62], [5.85, 4.63, 4.55], [8.26, 8.9, 1.02], [8.97, 0.78, 2.47], [4.92, 3.88, 3.5], [5.61, 8.01, 0.89], [3.43, 1.47, 0.88], [1.49, 1.67, 8.91], [2.09, 1.24, 3.21], [1.05, 0.14, 8.08], [8.39, 4.49, 3.59], [2.26, 3.06, 2.48], [4.98, 8.76, 2.7], [7.45, 5.81, 3.27], [0.48, 4.39, 2.04], [7.58, 3.74, 6.28], [1.06, 8.4, 1.14], [8.41, 3.33, 0.84], [6.91, 7.08, 5.84], [5.29, 4.94, 7.29], [0.98, 3.47, 0.38], [0.42, 3.27, 5.78], [2.14, 4.67, 1.84], [6.97, 8.17, 8.21], [1.66, 4.97, 0.04], [6.77, 6.24, 6.89], [3.55, 4.87, 1.09], [3.24, 2.75, 7.75], [8.92, 6.28, 4.39], [5.55, 0.55, 1.54], [0.93, 2.14, 4.5], [7.55, 0.75, 7.7], [6.49, 1.51, 3.95], [6.38, 3.84, 3.12], [3.81, 4.33, 8.64], [5.66, 5.9, 3.6], [3.67, 1.83, 5.64], [7.65, 3.15, 4.34], [8.25, 1.96, 5.05], [7.74, 1.57, 2.94], [4.77, 5.63, 8.54], [4.03, 8.9, 0.5], [8.75, 3.2, 2.52], [5.72, 7.83, 7.0], [3.03, 5.93, 3.09], [6.53, 0.31, 0.09], [0.42, 6.75, 2.8], [5.27, 2.49, 3.7], [6.06, 2.83, 5.18], [4.9, 4.24, 5.9], [0.31, 1.09, 4.0], [4.27, 7.15, 7.03], [3.84, 8.16, 2.44], [5.84, 4.48, 0.16]], "N": [[5.11, 6.68, 3.3], [0.88, 2.84, 6.56], [1.66, 3.95, 8.78], [7.48, 3.56, 7.25], [4.99, 7.55, 7.63], [0.31, 0.32, 3.32], [6.94, 6.04, 7.87], [7.53, 8.94, 5.09], [8.88, 7.25, 4.64], [1.84, 0.02, 1.44], [8.25, 7.12, 0.64], [8.69, 7.65, 7.09], [5.78, 7.01, 0.97], [7.09, 8.07, 2.82], [5.63, 1.59, 3.43], [1.27, 0.26, 5.83], [5.0, 4.04, 6.89], [1.78, 6.81, 6.12], [1.39, 6.63, 8.62], [1.13, 6.39, 2.17], [2.24, 7.89, 3.85], [0.2, 5.2, 7.12], [7.39, 5.63, 2.28], [3.5, 7.39, 1.86], [2.6, 4.61, 6.74], [8.25, 1.12, 7.07], [2.94, 2.11, 5.0], [3.8, 5.83, 5.08]]}}, "density": {"method": "It's an input.", "g_per_cm3": 2.38}, "pressure": {"method": "The static pressure at that density, in r²SCAN+rVV10 by our DFT code.", "known_error": "It was within 1.5 GPa of VASP's in 19 films. It depends on the quench, and isn't a prediction of a deposited film's stress.", "caution": "Some of these results are doubtful; see the notes after them.", "gpa": 36.4, "notes_on_the_results": {"caution": ["At this density the quenched network is strongly compressed, so the values below aren't those of a film that is free of stress."]}}, "thermal_conductivity": {"method": "Calculated by the harmonic theory of Allen and Feldman, in r²SCAN+rVV10 without spin, by our plane-wave PAW DFT code. That relaxed the cell's atoms again at its volume, to 0.003 eV/Å, and found its force constants by perturbation theory, at 500 eV and the k-point (¼, ¼, ¼). They were interpolated to 4×4×4 wavevectors, with the long-ranged forces of the Born charges. A mode's diffusivity sums its couplings to the others by the heat flux, and we gave that sum's delta function a Gaussian's standard deviation of 2.4 meV, which is four spacings of the lower half of the modes. The modes have Bose–Einstein statistics, and the structure is frozen at every temperature. Anharmonicity, the long free paths of sound waves, any electrons' heat and a film's interfaces are left out.", "known_error": "It failed its check, and can read far too low. For 17 films of silicon nitride, silicon and carbon at room temperature, it gave a median 0.7 of the measured value, and 0.4 to 1.0 for eight in ten. It told them apart no better than one constant does. Hydrogenated silicon came out at a third of the measured value, and a bulk diamond-like carbon at under a tenth. Three carbon films read 0.8 to 1.5 at room temperature, and 0.4 to 0.9 at 100 K.", "cautions": ["Some of these results are doubtful; see the notes after them."], "at_300_k_w_per_m_k": 1.59, "along_x_y_and_z_at_300_k_w_per_m_k": [1.62, 1.59, 1.56], "by_temperature_w_per_m_k": {"100 K": 0.448, "150 K": 0.797, "200 K": 1.11, "250 K": 1.37, "300 K": 1.59, "400 K": 1.93, "500 K": 2.16, "600 K": 2.32}, "notes_on_the_results": {"cautions": ["In this cell, halving or doubling the Gaussian changes the value at 100 K by 27%."]}}, "dielectric_response": {"method": "Perturbation theory in r²SCAN+rVV10 by our DFT code, on a shifted 2×2×2 mesh, with the ions' part from the harmonic modes at Γ. One soft mode can dominate that part in a cell.", "known_error": "These weren't checked against measurements, and defect levels in a quenched cell's gap can inflate them. In 16 cells the electronic constant was a median 7% above that of a method in VASP, and the static one 11%.", "electronic_dielectric_constant": 4.33, "static_dielectric_constant": 5.83, "mean_born_charges_e": {"B": 1.53, "C": -0.44, "H": 0.1, "N": -1.67}}, "notes_on_the_results": {"remarks": ["The cells together hold free molecules, which a real film might lose: 1 C2H6."]}, "run_times": ["r²SCAN+rVV10 relaxation, perturbation theory with a field and Allen–Feldman sums in our DFT code (155 atoms): 602 s on 16 vCPUs (AMD EPYC)."]}